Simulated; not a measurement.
{"formula": "SrAs2", "space_group": "P2_1/c", "property": "relaxed structure and formation energy", "method": {"name": "r²SCAN+rVV10", "program": "dft"}, "notes": ["A learned potential took the relaxation's first steps, and DFT finished it. No distortion of lower symmetry was looked for, except any that an order of spins or orbitals brings, so the crystal may be unstable against one.", "The hull is built from a list of measured and predicted phases of these elements, in the same method. Most of those were relaxed by a learned potential and then loosely by DFT, which in a few left the potential's cell as it was.", "A label such as Sr1 counts that element's sites, in the structure's order.", "The formation energy is relative to fcc Sr (ferromagnetic in r²SCAN+rVV10, unlike the real metal; the moments lower that metal by about 8 meV per Sr atom) and grey As."], "caution": "Some of these results are doubtful; see the notes after them.", "structure": {"cell": {"a": 6.44, "b": 12.361, "c": 7.833, "beta": 128.28}, "sites": [["Sr", "2a", 0, 0, 0], ["Sr", "4e", 0.3022, 0.1738, 0.6042], ["As", "4e", 0.1348, 0.6903, 0.8143], ["As", "4e", 0.2932, 0.625, 0.3669], ["As", "4e", 0.4383, 0.5894, 0.145]], "relaxed_in": "r²SCAN+rVV10", "before_relaxation": {"source": "a guess, made by putting other elements into another crystal's structure, and relaxing or resizing it with learned potentials", "space_group": "P2_1/c", "cell": {"a": 6.407, "b": 12.541, "c": 7.912, "beta": 127.94}, "sites": [["Sr", "2a", 0, 0, 0], ["Sr", "4e", 0.2961, 0.1727, 0.5966], ["As", "4e", 0.1386, 0.6832, 0.8187], ["As", "4e", 0.2854, 0.6325, 0.3711], ["As", "4e", 0.4327, 0.5893, 0.1548]]}}, "values": {"formation_energy_eV_per_atom": -0.91, "energy_above_hull_meV_per_atom": 31, "cohesive_energy_eV_per_atom": 3.6, "band_gap_eV": 0.74, "gap_is_direct": false, "least_direct_gap_eV": 1.04, "density_g_per_cm3": 4.83, "volume_Å3_per_atom": 27.19, "magnetic_order": "none", "dimensions_of_bonding": 3, "is_polar": false, "nearest_neighbours_Å": {"As–As": 2.41, "Sr–As": 3.08}, "neighbours": {"Sr1": "6 As (2 at 3.08, 2 at 3.09 and 2 at 3.11 Å) [SrAs₆ octahedron, angles 82 to 98°]", "Sr2": "9 As at 3.17 to 3.51 Å [2 more As at 4.01 to 4.03 Å]", "As1": "2 As at 2.41 and 2.43 Å (109° apart) and 4 Sr at 3.11 to 3.27 Å", "As2": "2 As at 2.43 and 2.47 Å (110° apart) and 4 Sr at 3.08 to 3.51 Å", "As3": "2 As at 2.41 and 2.47 Å (105° apart) and 4 Sr at 3.09 to 3.43 Å"}, "lowest_mixture_of_other_formulas": [{"formula": "SrAs3", "space_group": "C2/m", "share_of_atoms": 0.533, "formation_energy_eV_per_atom": -0.746, "structure_is_from": "the Materials Project"}, {"formula": "Sr3As4", "space_group": "Fdd2", "share_of_atoms": 0.467, "formation_energy_eV_per_atom": -1.163, "structure_is_from": "the Materials Project"}], "energy_above_that_mixture_meV_per_atom": 31}, "notes_on_the_results": {"notes": ["Through its 6 As, Sr1 shares faces with 2 Sr, edges with 4 Sr, and corners with 4 Sr (Sr–As–Sr 105 to 157°). Through its 9 As, Sr2 shares faces with 3 Sr, edges with 5 Sr, and corners with 8 Sr.", "Another structure of this formula, one built by analogy with a form of SrSb₂, in space group P2_1/m, lies 5 meV per atom below the crystal. That structure has a formation energy of −0.915 eV per atom and 25.5 Å³ per atom, and is listed with 6 atoms in its primitive cell. On its own mesh of k-points, that structure's gap is zero in r²SCAN+rVV10.", "No moments survive from a start with parallel spins.", "The band gap is indirect, from a point near k = (0.44, 0, −0.1) to Γ. The least direct gap lies at a point near k = (0.53, 0, −0.12). Here k is in the reciprocal axes of the conventional cell.", "At its size, the gap in r²SCAN+rVV10 is typically 20 to 40% too narrow, by our tests, and can be under half the real one."], "on_the_method": {"known_error": "On compounds with a large volume per atom in our tests, it missed measured formation enthalpies by 0.06 eV per atom and volumes by 1.7% on average. Its competing phases and elements may have used any of our builds. Put on one zero, their energies agreed within 0.13 meV per atom in nine of ten, but about one magnetic run in fifty ended in another state."}}, "run_times": {"relaxation_and_ground_state": ["The learned potential PET-MAD, first guess at the structure, which DFT may not use (18 atoms): 11 s on 4 vCPUs (Intel Xeon).", "r²SCAN+rVV10 single point, 2 runs (18 atoms): 11 s (18 k-points, spin-polarised) and 13 s (84 k-points) on 16 vCPUs (AMD EPYC).", "r²SCAN+rVV10 relaxation (18 atoms, 48 k-points, 8 steps): 23 s on 16 vCPUs (AMD EPYC).", "r²SCAN+rVV10 single point with band energies, 3 runs (18 atoms, 48 k-points): from 14 s (bands at 10 k-points) to 21 s (bands at 123 k-points) on 16 vCPUs, summing to 51 s.", "Together these used 27 vCPU-minutes."]}}